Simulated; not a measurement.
{"formula": "PtCu2Au", "space_group": "Fm-3m", "property": "optical response and colour of a metal", "method": {"name": "r²SCAN", "program": "dft", "known_error": "In our tests on 21 metals, its reflectance near 633 nm missed the measured one by 4 percentage points in the median, but by 19 to 28 in copper, TiN and AuAl₂, and in an earlier test by 38 in VN."}, "notes": ["The spectrum is that of independent particles, without local fields or spin–orbit coupling. The free electrons' damping isn't calculated, but taken as 0.1 eV. The transitions between bands are smeared by 0.1 eV, and their lifetimes, which would smooth peaks and dips, are left out.", "A reflectance is a flat surface's at normal incidence, and the colour is that of its mirror reflection in daylight. They and ε are means over polarisations. The film is free-standing and has that mean ε, and the sunlight is AM1.5G. The sphere is far smaller than the wavelength, and a value for a range is a mean over photon energy.", "r²SCAN puts the filled d bands of Cu and Au too high, so any transitions from them begin too low, in a true metal by some tenths of an eV.", "The lowest plasmon is taken as the first energy at which ε₁ rises through zero with an ε₂ under 2, or under 5 if that zero is sharp."], "structure": {"cell": {"a": 6.055}, "sites": [["Pt", "4a", 0, 0, 0], ["Cu", "8c", 0.25, 0.25, 0.25], ["Au", "4b", 0.5, 0.5, 0.5]], "relaxed_in": "r²SCAN", "starting_structure": "a calculated one from the Alexandria database"}, "values": {"unscreened_plasma_energy_of_free_electrons_eV": 6.57, "lowest_plasmon_eV": null, "interband_onset_eV": null, "reflectance_percent": {"450 nm": 52, "550 nm": 60, "633 nm": 65, "650 nm": 65}, "permittivity_at_633_nm": {"ε1": -9.6, "ε2": 15}, "interband_ε2": {"0.5 eV": 67, "0.75 eV": 33, "1 eV": 20, "1.25 eV": 21, "1.5 eV": 19, "2 eV": 14, "3 eV": 8.9, "5 eV": 5.4}, "plasmonic_quality_−ε1/ε2_at_633_nm": 0.65, "colour_CIELAB": {"L*": 82, "a*": 0, "b*": 8, "C*": 8}, "sunlight_absorbed_by_an_opaque_piece_percent": 31, "daylight_through_a_10_nm_film_percent": 31, "absorption_of_a_small_sphere_in_water_um2_per_um3": {"400 to 700 nm": 23, "700 to 1350 nm": 4.6}, "mean_interband_ε2_from_800_to_2500_nm": 28}, "ground_state": {"method": "r²SCAN", "program": "dft", "energy_above_hull_meV_per_atom": 28, "magnetic_order": "none"}, "notes_on_the_results": {"notes": ["The mean ε₁ first rises through zero at 5.33 eV, but with an ε₂ of 5.1 that is too damped to count as a plasmon. The mean ε has no plasmon up to 24 eV.", "The mean ε₂ of the transitions between bands is already over 1 at 0.3 eV, the lowest energy that is looked at, so no onset is given.", "The absorption of a small sphere of it in water has no strong, clear peak between 0.5 and 5 eV, but rises to 74 μm² per μm³ by 5 eV. The sphere's plasmon needs ε₁ near −3.5 and a small ε₂.", "The remaining notes are on the crystal's structure and ground state.", "The crystal lies 28 meV per atom above another structure of this formula, one from Alexandria in space group Cmmm."]}, "run_times": {"this_property": ["r²SCAN single point with independent-particle optics (4 atoms, 10×10×10 k-mesh, 63 bands, k·p interpolation between the k-points): 25 s on 4 vCPUs (Intel Xeon)."]}}